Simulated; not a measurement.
{"formula": "MnSO3", "space_group": "P2_1/c", "property": "band gap", "method": {"name": "HSE06, without phonons or spin–orbit coupling", "program": "dft"}, "notes": ["Whether the gap is direct is judged in the zone of the magnetic cell, which is twice as large as the crystal's primitive cell and folds its bands.", "Excitations within a partly filled d shell can absorb light far below this gap.", "The remaining notes are on the crystal's structure and ground state.", "r²SCAN+U can choose the wrong magnetic order, or give one to a crystal that really has none."], "values": {"band_gap_eV": 5.6, "gap_type": "direct", "least_direct_gap_eV": 5.6, "sizes_of_the_largest_moments_within_atomic_spheres_μB": {"Mn": 4.28}}, "structure": {"cell": {"a": 5.439, "b": 12.251, "c": 8.271, "beta": 100.74}, "sites": [["Mn", "4e", 0.1136, 0.2452, 0.1551], ["Mn", "4e", 0.3308, 0.5784, 0.1167], ["S", "4e", 0.0833, 0.5206, 0.7435], ["S", "4e", 0.4821, 0.6752, 0.5121], ["O", "4e", 0.0276, 0.5955, 0.2602], ["O", "4e", 0.0948, 0.079, 0.6578], ["O", "4e", 0.2683, 0.7396, -0.002], ["O", "4e", 0.2777, 0.2413, 0.9213], ["O", "4e", 0.3308, 0.5166, 0.8686], ["O", "4e", 0.4732, 0.1588, 0.1653]], "relaxed_in": "r²SCAN+U (U = 1.7 eV on Mn)", "starting_structure": "a measured one from the Crystallography Open Database"}, "ground_state": {"method": "r²SCAN+U", "program": "dft", "energy_above_hull_meV_per_atom": 93, "band_gap_eV": 4.54, "magnetic_order": "antiferromagnetic"}, "notes_on_the_results": {"on_the_method": {"known_error": "We have no test on such salts of divalent manganese, and in our tests on ten ionic halides without moments, to which it gave 4 to 6 eV, HSE06 was 1.1 to 2.6 eV narrower than the measured band gap."}}, "run_times": {"this_property": ["HSE06 single point with band energies (80 atoms, 4 k-points, bands at 1 k-point, spin-polarised): 74 s on 32 vCPUs (AMD EPYC)."]}}